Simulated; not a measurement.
{"series": "The B–Ti system: Hall coefficients", "what_changes": "the structure, and the share of Ti where the formulas differ", "about": "These values are gathered from the members' own records, and the series may have further members that aren't given here. A pair of members is compared in the methods that have both. The methods disagree on it if two put it in opposite orders, each by more than any stated margin, and it's otherwise too close to tell if one is within that margin. Signs are counted likewise. A percentage is null where the mean size is within the margin. Agreement between methods doesn't show that they're right.", "quantities": [{"quantity": "the mean weak-field Hall coefficient at 295 K, for equal mean free paths, in 1e-10 m³/C", "methods_and_checks": ["Plane-wave PAW DFT, on perfect crystals at zero pressure, some of which may really be disordered, or stable only at another pressure or temperature. The main method is r²SCAN. Every method takes the main one's 0 K lattice. The transport is semiclassical, and the scattering isn't calculated: all states are assumed to have equal paths. The mean is a third of the Hall tensor's trace, and is negative for electrons. Our Hall coefficients missed their lab check, which was fixed beforehand for equal paths. In 15 nonmagnetic compounds at room temperature, two of them silicides and none an aluminide, the main method's differed from the measured ones by a median 59%, with one sign wrong, and 5 of 14 elements' signs were wrong too. For equal times the compounds' differed by 57%, with no sign wrong. With the phonons' own scattering they differed by 39%, with no sign wrong, in the 14 that gave a value. Most of the measurements are of films or were read off figures, and three doubtful ones were left out. Other studies of three of our worst misses, which we looked for only afterwards, differ from those used by up to tenfold and lie nearer to ours, so these figures may overstate our errors up to twofold."], "members": [{"member": "TiB2 (P6/mmm)", "r²SCAN": -19.7, "PBEsol": -20.5, "LAK": -18.4, "HSE06": -18.3}, {"member": "Ti3B4 (Immm)", "note": "In HSE06 the program warned of a possible lower state, with a gap or unpaired spins, though true metals can get that warning too. None was searched for. In r²SCAN its ρλ differs 2.5-fold between directions, so a polycrystal's Hall coefficient can lie far from this mean.", "r²SCAN": 1.36, "PBEsol": 1.11, "LAK": 1.38, "HSE06": 2.0}, {"member": "TiB (Pnma)", "note": "In HSE06 the program warned of a possible lower state, with a gap or unpaired spins, though true metals can get that warning too. None was searched for. In r²SCAN its ρλ differs 3-fold between directions, so a polycrystal's Hall coefficient can lie far from this mean.", "r²SCAN": 0.859, "PBEsol": 0.87, "LAK": 0.819, "HSE06": 0.779}], "agreement": {"margin": 0.05, "all methods": {"on_each_member's_sign": {"agree": 3, "disagree": 0}, "on_each_pair's_order": {"agree": 3, "disagree": 0}}, "PBEsol against r²SCAN": {"on_each_member's_sign": {"agree": 3, "disagree": 0}, "on_each_pair's_order": {"agree": 3, "disagree": 0}, "mean_difference": -0.346, "mean_absolute_difference_as_percent_of_the_mean_size": 4.8, "mean_absolute_difference_in_changes_between_members_as_percent_of_their_mean_size": 3.9}, "LAK against r²SCAN": {"on_each_member's_sign": {"agree": 3, "disagree": 0}, "on_each_pair's_order": {"agree": 3, "disagree": 0}, "mean_difference": 0.427, "mean_absolute_difference_as_percent_of_the_mean_size": 6.2, "mean_absolute_difference_in_changes_between_members_as_percent_of_their_mean_size": 6.4}, "HSE06 against r²SCAN": {"on_each_member's_sign": {"agree": 3, "disagree": 0}, "on_each_pair's_order": {"agree": 3, "disagree": 0}, "mean_difference": 0.653, "mean_absolute_difference_as_percent_of_the_mean_size": 9.7, "mean_absolute_difference_in_changes_between_members_as_percent_of_their_mean_size": 7.0}}}, {"quantity": "the mean weak-field Hall coefficient at 295 K, for equal relaxation times, in 1e-10 m³/C", "methods_and_checks": ["Plane-wave PAW DFT, on perfect crystals at zero pressure, some of which may really be disordered, or stable only at another pressure or temperature. The main method is r²SCAN. Every method takes the main one's 0 K lattice. The transport is semiclassical, and the scattering isn't calculated: all states are assumed to have equal times. The mean is a third of the Hall tensor's trace, and is negative for electrons. Our Hall coefficients missed their lab check, which was fixed beforehand for equal paths. In 15 nonmagnetic compounds at room temperature, two of them silicides and none an aluminide, the main method's differed from the measured ones by a median 59%, with one sign wrong, and 5 of 14 elements' signs were wrong too. For equal times the compounds' differed by 57%, with no sign wrong. With the phonons' own scattering they differed by 39%, with no sign wrong, in the 14 that gave a value. Most of the measurements are of films or were read off figures, and three doubtful ones were left out. Other studies of three of our worst misses, which we looked for only afterwards, differ from those used by up to tenfold and lie nearer to ours, so these figures may overstate our errors up to twofold."], "members": [{"member": "TiB2 (P6/mmm)", "r²SCAN": -27.6, "PBEsol": -28.6, "LAK": -24.8, "HSE06": -23.9}, {"member": "Ti3B4 (Immm)", "note": "In HSE06 the program warned of a possible lower state, with a gap or unpaired spins, though true metals can get that warning too. None was searched for. In r²SCAN its ρλ differs 2.5-fold between directions, so a polycrystal's Hall coefficient can lie far from this mean.", "r²SCAN": 0.45, "PBEsol": 0.343, "LAK": 0.425, "HSE06": 0.745}, {"member": "TiB (Pnma)", "note": "In HSE06 the program warned of a possible lower state, with a gap or unpaired spins, though true metals can get that warning too. None was searched for. In r²SCAN its ρλ differs 3-fold between directions, so a polycrystal's Hall coefficient can lie far from this mean.", "r²SCAN": 1.22, "PBEsol": 1.3, "LAK": 1.12, "HSE06": 1.0}], "agreement": {"margin": 0.05, "all methods": {"on_each_member's_sign": {"agree": 3, "disagree": 0}, "on_each_pair's_order": {"agree": 3, "disagree": 0}}, "PBEsol against r²SCAN": {"on_each_member's_sign": {"agree": 3, "disagree": 0}, "on_each_pair's_order": {"agree": 3, "disagree": 0}, "mean_difference": -0.342, "mean_absolute_difference_as_percent_of_the_mean_size": 4.1, "mean_absolute_difference_in_changes_between_members_as_percent_of_their_mean_size": 3.7}, "LAK against r²SCAN": {"on_each_member's_sign": {"agree": 3, "disagree": 0}, "on_each_pair's_order": {"agree": 3, "disagree": 0}, "mean_difference": 0.892, "mean_absolute_difference_as_percent_of_the_mean_size": 10.0, "mean_absolute_difference_in_changes_between_members_as_percent_of_their_mean_size": 10.1}, "HSE06 against r²SCAN": {"on_each_member's_sign": {"agree": 3, "disagree": 0}, "on_each_pair's_order": {"agree": 3, "disagree": 0}, "mean_difference": 1.26, "mean_absolute_difference_as_percent_of_the_mean_size": 14.4, "mean_absolute_difference_in_changes_between_members_as_percent_of_their_mean_size": 13.6}}}, {"quantity": "the mean weak-field Hall coefficient at 295 K, for the phonons' own scattering, in 1e-10 m³/C", "methods_and_checks": ["Plane-wave PAW DFT, on perfect crystals at zero pressure, some of which may really be disordered, or stable only at another pressure or temperature. The main method is r²SCAN. The linearised Boltzmann equation was solved at 295 K, at each functional's own 0 K lattice and without spin–orbit coupling, with harmonic phonons and their couplings from density-functional perturbation theory. It leaves out thermal expansion, anharmonicity, defects and all other scattering. The mean is a third of the Hall tensor's trace, and is negative for electrons. Our Hall coefficients missed their lab check, which was fixed beforehand for equal paths. In 15 nonmagnetic compounds at room temperature, two of them silicides and none an aluminide, the main method's differed from the measured ones by a median 59%, with one sign wrong, and 5 of 14 elements' signs were wrong too. For equal times the compounds' differed by 57%, with no sign wrong. With the phonons' own scattering they differed by 39%, with no sign wrong, in the 14 that gave a value. Most of the measurements are of films or were read off figures, and three doubtful ones were left out. Other studies of three of our worst misses, which we looked for only afterwards, differ from those used by up to tenfold and lie nearer to ours, so these figures may overstate our errors up to twofold."], "members": [{"member": "TiB2 (P6/mmm)", "r²SCAN": -27.0, "PBEsol": -29.9, "RPBE": -28.2}, {"member": "Ti3B4 (Immm)", "note": "In HSE06 the program warned of a possible lower state, with a gap or unpaired spins, though true metals can get that warning too. None was searched for. In r²SCAN its ρλ differs 2.5-fold between directions, so a polycrystal's Hall coefficient can lie far from this mean. In r²SCAN the program puts the Hall tensor's numerical error at over 5%.", "r²SCAN": 0.609}, {"member": "TiB (Pnma)", "note": "In HSE06 the program warned of a possible lower state, with a gap or unpaired spins, though true metals can get that warning too. None was searched for. In r²SCAN its ρλ differs 3-fold between directions, so a polycrystal's Hall coefficient can lie far from this mean.", "r²SCAN": 1.35}]}, {"quantity": "the transverse magnetoresistance at 295 K, in 10 T and for a path of 10 nm, in %", "methods_and_checks": ["Plane-wave PAW DFT, on perfect crystals at zero pressure, some of which may really be disordered, or stable only at another pressure or temperature. The main method is r²SCAN. Every method takes the main one's 0 K lattice. The transport is semiclassical, and the scattering isn't calculated: all states are assumed to have equal paths. It's a mean over three axes at right angles, and has no lab check."], "members": [{"member": "TiB2 (P6/mmm)", "r²SCAN": 2.8, "PBEsol": 2.8, "LAK": 2.5, "HSE06": 2.3}, {"member": "Ti3B4 (Immm)", "note": "In HSE06 the program warned of a possible lower state, with a gap or unpaired spins, though true metals can get that warning too. None was searched for.", "r²SCAN": 1.3, "PBEsol": 1.3, "LAK": 1.4, "HSE06": 1.4}, {"member": "TiB (Pnma)", "note": "In HSE06 the program warned of a possible lower state, with a gap or unpaired spins, though true metals can get that warning too. None was searched for.", "r²SCAN": 0.35, "PBEsol": 0.34, "LAK": 0.34, "HSE06": 0.37}], "agreement": {"margin": 0.01, "all methods": {"on_each_member's_sign": {"agree": 3, "disagree": 0}, "on_each_pair's_order": {"agree": 3, "disagree": 0}}, "PBEsol against r²SCAN": {"on_each_member's_sign": {"agree": 3, "disagree": 0}, "on_each_pair's_order": {"agree": 3, "disagree": 0}, "mean_difference": -0.00333, "mean_absolute_difference_as_percent_of_the_mean_size": 0.2, "mean_absolute_difference_in_changes_between_members_as_percent_of_their_mean_size": 0.4}, "LAK against r²SCAN": {"on_each_member's_sign": {"agree": 3, "disagree": 0}, "on_each_pair's_order": {"agree": 3, "disagree": 0}, "mean_difference": -0.07, "mean_absolute_difference_as_percent_of_the_mean_size": 9.2, "mean_absolute_difference_in_changes_between_members_as_percent_of_their_mean_size": 16.3}, "HSE06 against r²SCAN": {"on_each_member's_sign": {"agree": 3, "disagree": 0}, "on_each_pair's_order": {"agree": 3, "disagree": 0}, "mean_difference": -0.127, "mean_absolute_difference_as_percent_of_the_mean_size": 13.9, "mean_absolute_difference_in_changes_between_members_as_percent_of_their_mean_size": 24.5}}}]}